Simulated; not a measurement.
{"film": "amorphous In–Ga–Zn oxide (In:Ga:Zn = 1:2:1)", "defect": "an oxygen vacancy", "method": "Plane-wave PAW DFT in VASP 6.6.1, with the potentials In_d, Ga_d_GW, Zn, O and H, at 450 eV, in a periodic amorphous cell of about 72 metal atoms, made self-consistent at the one k-point (¼, ¼, ¼). Each run begins with a rough one in PBEsol, which in a charged cell gives a BRMIX warning, as it starts from neutral atoms. Every run is a single point at a structure that r²SCAN relaxed in our DFT code, in a cell that a learned potential had quenched. A defect's structure is a minimum from a search about one site. It needn't be the lowest there, nor its charge the stable one. The cell has one defect for about 100 O, and a uniform background cancels any charge. Its O are matched to the perfect film's by the least movement, which also names any vacant site, and a distance from the defect is from the nearest of that site and its H. The O K edge is the absorption of X-rays by one O's 1s electron, in the dipole approximation, as the mean of three polarisations. The cell is made self-consistent, without spin, with a whole 1s electron or half of one taken from that O and from the cell, in the meta-GGA r²SCAN or LAK. With that density held, the empty levels are found at four special k-points. A line's energy is its level, plus the cost in total energy of the whole hole in the same functional, plus one constant for each method, which puts crystalline ZnO's highest peak at 537.6 eV, the median of seven published spectra, which span 1.1 eV. Lines are Gaussians, 1 eV wide at half height, and there are no vibrations or excitations of a second electron. Everything is for 528 to 548 eV. The edge is where the cross-section first reaches 0.25 Mb, the mean energy is weighted by it, and a peak is a maximum that stands out by 3% of the highest. An initial-state shift is the depth of r²SCAN's 1s level with no hole, less the mean in the perfect cell. For that, the levels of the half of the atoms that lie furthest from the defect are aligned with the perfect cell's. The O is the hydroxyl's, or at a vacancy the one within 4 Å whose level the vacancy changes most, up or down. It's compared with the O at the same site of the perfect film. A film's spectrum would be the mean over all its O. The initial-state shifts aren't corrected for the charged defect's periodic images or background. In, Ga and Zn count as bonded to O within 2.65, 2.35 and 2.5 Å, and to H within 2.45, 2.2 and 2.25, and H to O within 1.3.", "film's_making": "The film is modelled by 8 cubic, periodic and stoichiometric cells of 171 atoms, with no surface and no hydrogen of their own. A learned potential cooled each from a melt, at 10 K/ps from 1,900 to 700 K, at no pressure. r²SCAN relaxed the cells to zero pressure, though a cube keeps a shear stress of about 1 GPa, and aged them: it put a vacancy (neutral, and +2) or a proton at each O, or a hydride beside each metal atom, relaxed, undid that and relaxed again, and kept any form that was over 0.04 eV lower with no O–O or metal–metal bond. A wider search can still find lower ones. A sputtered or ALD film isn't made so, and its structure may differ.", "known_errors": "At three sites in r²SCAN with a whole hole, a 3×3×3 mesh in place of the four k-points changed the cross-section by 1% on average, and moved the edge and peaks by at most 0.1 eV, though a faint peak can come or go. No larger cell was tried, and no second code has repeated a spectrum.", "lab_check": "Six measured peaks of crystalline β-Ga₂O₃, In₂O₃ and Mg(OH)₂ were compared with our nearest ones. On the scale that we had fixed beforehand, from the highest peaks of ZnO and MgO, r²SCAN's with a whole hole were 1.0 eV off on average, or 30% of the peaks' spacing, which misses our bar of 15%. That matched different peaks of MgO, so after seeing the spectra we set the scale here on ZnO alone. On it the miss is 0.5 eV (15%) with a whole hole in either functional, which is no fresh test. Half a hole does as well on the oxides, but gives no separate first peak in the hydroxide. The heights weren't checked, and we found no measured spectrum of a film like these or of a defect.", "series": "O K edges: oxygen vacancies in amorphous In–Ga–Zn oxide (In:Ga:Zn = 1:2:1)", "cell": {"name": "cell 1, site 118", "atoms_with_no_defect": "In18 Ga36 Zn18 O99", "side_Å": 12.86, "film's_density_g/cm³": 5.66}, "charge": "+2", "metals_about_the_vacant_site_in_the_perfect_film": "InGa2Zn", "atoms_within_4_Å_of_the_defect_or_described_below,_by_their_numbers_in_this_cell,_xyz_in_Å": "the vacant site: 0.00 0.00 0.00; Ga 35: -1.78 -0.60 1.44; O 159: -0.33 -0.14 2.46; Zn 70: 1.30 1.01 1.86; In 10: -1.52 1.27 -1.56; O 144: -2.50 0.51 0.14; O 86: 1.42 -2.34 0.71; Ga 32: 1.71 -2.01 -1.05; O 161: 0.37 1.37 -2.47; O 88: 0.32 -1.84 -2.20; O 154: -1.54 -2.33 0.88; O 136: 1.66 2.54 0.00; O 87: -1.26 2.94 -0.32; O 96: 2.94 -0.63 -1.17; O 134: -1.76 -0.56 -2.78; O 122: 0.47 2.70 2.23; Ga 19: -0.02 -3.31 1.33; Ga 18: 1.71 2.57 -1.81; O 145: 2.93 0.12 2.13; Ga 29: 0.18 3.60 0.59; In 7: 0.16 -0.41 -3.77; Ga 26: -1.28 -2.89 -2.21; Zn 65: -2.84 2.58 0.70; Zn 67: 3.11 -1.73 1.61", "O": "atom 159", "is": "the most changed O within 4 Å", "neighbours_(and_how_many_O_each_metal_has)": "Ga at 1.83 Å (4 O), Ga at 1.90 Å (4 O), Zn at 2.08 Å (4 O)", "from_the_defect_Å": 2.48, "in_the_perfect_film": "Ga at 1.84 Å (5 O), Ga at 1.85 Å (4 O), Zn at 2.16 Å (5 O), Zn at 2.44 Å (5 O)", "moved_from_there_Å": 0.22, "initial-state_shift_in_r²SCAN_eV": 0.45, "of_which_the_change_from_the_perfect_film_eV": 0.59, "absorption_in_the_perfect_film": {"cross-section_in_Mb_at_every_0.5_eV_from_528_eV": {"r²SCAN, whole hole": "0.00 0.00 0.00 0.00 0.00 0.00 0.01 0.04 0.09 0.19 0.34 0.58 0.84 1.05 1.21 1.24 1.10 0.94 0.86 0.85 0.83 0.78 0.70 0.61 0.57 0.55 0.50 0.44 0.44 0.43 0.38 0.34 0.34 0.32 0.28 0.25 0.25 0.26 0.27 0.28 0.31", "r²SCAN, half a hole": "0.00 0.00 0.00 0.00 0.00 0.01 0.03 0.06 0.11 0.19 0.30 0.44 0.60 0.80 1.03 1.21 1.26 1.18 1.10 1.09 1.03 0.97 0.88 0.81 0.82 0.78 0.67 0.63 0.63 0.56 0.49 0.47 0.44 0.38 0.32 0.30 0.31 0.30 0.31 0.32 0.34", "LAK, whole hole": "0.00 0.00 0.00 0.00 0.00 0.00 0.02 0.05 0.10 0.20 0.36 0.58 0.81 1.03 1.23 1.24 1.09 0.94 0.83 0.78 0.76 0.74 0.67 0.57 0.54 0.52 0.47 0.41 0.43 0.43 0.39 0.34 0.33 0.32 0.28 0.25 0.24 0.25 0.26 0.28 0.31"}, "peaks_in_eV_(and_Mb)": {"r²SCAN, whole hole": "535.3 (1.25)", "r²SCAN, half a hole": "535.9 (1.26)", "LAK, whole hole": "535.2 (1.26)"}, "edge_eV": {"r²SCAN, whole hole": 532.74, "r²SCAN, half a hole": 532.78, "LAK, whole hole": 532.68}, "mean_energy_eV": {"r²SCAN, whole hole": 538.49, "r²SCAN, half a hole": 538.93, "LAK, whole hole": 538.46}}, "absorption_with_the_defect": {"cross-section_in_Mb_at_every_0.5_eV_from_528_eV": {"r²SCAN, whole hole": "0.00 0.00 0.00 0.00 0.00 0.00 0.01 0.05 0.11 0.23 0.51 0.92 1.12 1.12 1.11 1.11 1.08 0.98 0.83 0.72 0.69 0.66 0.57 0.52 0.50 0.50 0.50 0.44 0.39 0.39 0.38 0.33 0.28 0.30 0.33 0.31 0.27 0.28 0.29 0.30 0.31", "r²SCAN, half a hole": "0.00 0.00 0.00 0.00 0.00 0.01 0.02 0.05 0.11 0.23 0.43 0.65 0.81 0.97 1.07 1.16 1.27 1.30 1.19 1.04 0.95 0.81 0.71 0.69 0.69 0.71 0.66 0.58 0.53 0.53 0.46 0.38 0.38 0.41 0.38 0.33 0.32 0.33 0.34 0.33 0.33", "LAK, whole hole": "0.00 0.00 0.00 0.00 0.00 0.00 0.02 0.06 0.13 0.29 0.60 0.94 1.03 1.02 1.04 1.10 1.10 0.98 0.81 0.69 0.65 0.62 0.55 0.51 0.49 0.49 0.47 0.41 0.36 0.37 0.37 0.32 0.28 0.29 0.32 0.30 0.27 0.27 0.28 0.30 0.31"}, "peaks_in_eV_(and_Mb)": {"r²SCAN, whole hole": "534.2 (1.13), 545.0 (0.33)", "r²SCAN, half a hole": "536.3 (1.31), 544.5 (0.41)", "LAK, whole hole": "535.7 (1.11), 545.1 (0.32)"}, "edge_eV": {"r²SCAN, whole hole": 532.55, "r²SCAN, half a hole": 532.57, "LAK, whole hole": 532.41}, "mean_energy_eV": {"r²SCAN, whole hole": 538.31, "r²SCAN, half a hole": 538.72, "LAK, whole hole": 538.25}}, "change_from_the_perfect_film_eV": {"edge": {"r²SCAN, whole hole": -0.19, "r²SCAN, half a hole": -0.2, "LAK, whole hole": -0.27}, "mean energy": {"r²SCAN, whole hole": -0.19, "r²SCAN, half a hole": -0.22, "LAK, whole hole": -0.21}}, "run_times": ["r²SCAN ground state, with core levels and field gradients, in VASP, 2 runs (170 to 171 atoms): 694 to 993 s each on 16 vCPUs (AMD EPYC).", "r²SCAN single point with a core hole, and its absorption at that density, in VASP, 2 runs (170 to 171 atoms): 2,263 to 2,589 s each on 16 vCPUs (AMD EPYC).", "r²SCAN single point with half a core hole, and its absorption at that density, in VASP, 2 runs (170 to 171 atoms): 2,183 to 2,985 s each on 16 vCPUs (AMD EPYC, Intel Xeon).", "LAK single point with a core hole, and its absorption at that density, in VASP, 2 runs (170 to 171 atoms): 1,932 to 2,682 s each on 16 vCPUs (AMD EPYC, Intel Xeon).", "LAK ground state, with core levels and field gradients, in VASP, 2 runs (170 to 171 atoms): 845 to 1,500 s each on 16 vCPUs (AMD EPYC)."]}